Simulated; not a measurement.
{"formula": "Ba2Sr5Sb3O2", "space_group": "I4/mmm", "property": "Bader charges", "method": {"name": "r²SCAN+rVV10, with Bader's analysis of the density", "program": "our DFT code", "known_error": "In our tests on over 100 crystals, our DFT code's and VASP's mean charges of an element differed by 0.01 e in the median, and by about 0.3 e at most, in perchlorates, where our DFT code's match a calculation with all the electrons."}, "notes": ["Sites are numbered by element in the order of the structure's list, and are given only where an element's atoms differ by 0.05 e or more.", "A Bader charge is not an oxidation state: in a salt it's usually smaller, and in an alloy it also counts how the atoms share the space.", "Our own script averages the atoms' charges, and gives any maximum of the density on a bond between two like atoms of a non-metal or metalloid to those atoms.", "Electrons between the atoms, as in an electride, count as an atom's unless the density has a maximum there.", "The values leave out spin–orbit coupling."], "caution": "The crystal's structure or ground state is in some doubt; see the notes after the results.", "structure": {"cell": {"a": 5.034, "c": 28.568}, "sites": [["Ba", "4e", 0, 0, 0.2032], ["Sr", "2a", 0, 0, 0], ["Sr", "8g", 0, 0.5, 0.094], ["Sb", "2b", 0, 0, 0.5], ["Sb", "4e", 0, 0, 0.3272], ["O", "4e", 0, 0, 0.0862]], "relaxed_in": "r²SCAN+rVV10", "starting_structure": "a calculated one from the Alexandria database"}, "values": {"mean_charges_e": {"Ba": 1.19, "Sr": 1.38, "Sb": -2.07, "O": -1.54}, "charges_of_unlike_sites_e": {"Sb1": -2.13, "Sb2": -2.04}, "mean_basin_volumes_Å3": {"Ba": 32.6, "Sr": 19.6, "Sb": 54.7, "O": 17.3}}, "ground_state": {"method": "r²SCAN+rVV10", "program": "our DFT code", "energy_above_hull_meV_per_atom": 32, "magnetic_order": "ferromagnetic", "kind_of_order_is_decided_in_this_method": false}, "notes_on_the_results": {"notes": ["The remaining notes are on the crystal's structure and ground state.", "The magnetic order is undecided, since no order with opposed spins was tried. DFT often gives a metal weak moments that the real one lacks, so this one's may not be real."]}, "run_times": {"this_property": ["Our DFT code, r²SCAN+rVV10 single point with Bader charges (12 atoms, 256 k-points, spin-polarised): 54 s on 16 vCPUs (AMD EPYC)."]}}